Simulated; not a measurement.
{"formula": "TiSnCl6", "space_group": "C2/m", "property": "refractive index and optical absorption", "method": {"name": "r²SCAN+rVV10 by independent particles, moved to HSE06's gap, without excitons, local fields, phonons or spin–orbit coupling", "program": "dft", "known_error": "In our tests on 54 crystals with direct gaps over 1.2 eV, it missed the refractive index measured below the gap by 3% on average, while Abbe numbers were about a quarter too high, and absorption near the edge was often only half the measured."}, "notes": ["Local fields would lower the index and the absorption most for light polarised perpendicular to its layers. In our tests on four layered semiconductors, that index less the one within the layers was 0.2 to 0.6 too high, so a large birefringence may be half the real one, and a small one many times too small or of the wrong sign.", "The onsets share the error of HSE06's gap. We have no test on such crystals, and in our tests on other compounds of early transition metals HSE06 was usually wider than the measured gap, mostly an edge of absorption, by 0.4 to 1.0 eV.", "Coordinates of k are in the reciprocal axes of the conventional cell."], "caution": "The crystal's structure or ground state is in some doubt; see the notes after the results.", "structure": {"cell": {"a": 6.49, "b": 10.482, "c": 6.333, "beta": 105.82}, "sites": [["Ti", "2a", 0, 0, 0], ["Sn", "2d", 0, 0.5, 0.5], ["Cl", "4i", 0.2476, 0, 0.7911], ["Cl", "8j", 0.2009, 0.1591, 0.229]], "relaxed_in": "r²SCAN+rVV10", "starting_structure": "a calculated one from the Alexandria database"}, "values": {"refractive_index_at_long_wavelengths": 2.4, "electronic_permittivity": 5.83, "refractive_index_at_589_nm": 2.7, "refractive_index_at_589_nm_by_polarisation": {"at 52° from a": 3.3, "along b": 2.18, "at 36° from c": 2.62}, "birefringence_at_long_wavelengths": 0.708, "birefringence_at_589_nm": 1.115, "abbe_number": null, "onset_of_direct_absorption_at_1_per_μm_eV": 1.74, "onset_above_band_gap_eV": 0.05, "onset_of_direct_absorption_at_10_per_μm_eV": 1.83, "direct_absorption_at_589_nm_per_μm": 28, "efficiency_of_an_ideal_solar_cell_0.5_μm_thick_by_direct_absorption_percent": 27.4}, "ground_state": {"method": "r²SCAN+rVV10", "program": "dft", "energy_above_hull_meV_per_atom": 45, "magnetic_order": "none"}, "notes_on_the_results": {"notes": ["Every transition is moved up by 0.65 eV, which makes the least direct gap 1.74 eV, as in HSE06. The band gap in HSE06 is 1.69 eV, and without phonons nothing is absorbed between the two.", "The transition across r²SCAN+rVV10's least direct gap, at the zone-boundary point k = (0.5, 0.5, 0), is weak: its Kane energy 2|p|²/m is 0.97 eV, as a mean over polarisations. The first transition at that point whose mean Kane energy is 1 eV or more lies 1.16 eV higher. But absorption is strong just above that gap, so the transition across the least direct gap doesn't describe the edge.", "Some polarisation reaches 1 per μm at 1.74 eV, and at 2.87 eV all of them do, a spread of 1.13 eV. The first polarisation lies at 43° from a and the last along b, 90° apart.", "Up to 9 eV, the mean ε₂, smoothed by 0.1 eV, has peaks of 7.0 at 2.0 eV, 5.9 at 3.7 eV, 4.9 at 5.5 eV and 4.9 at 6.8 eV.", "Light of 589 nm lies above the direct gap, so the index there is the real part of a complex one, which we haven't tested and which can change fast with the wavelength. The mean index doesn't rise from 656 nm to 486, where it is 3.06 and 2.00, so it has no Abbe number.", "The mean indices, the absorption, its onsets and the efficiency are from n and k averaged over the three principal polarisations, whose permittivities are the eigenvalues of the complex tensor. The electronic permittivity is the mean of those eigenvalues in the static limit, and so needn't be the mean index squared. At 589 nm the three polarisations have indices of 2.18, 2.62 and 3.30, and coefficients 4πk/λ of 0.06, 2.4 and 81 per μm. The onsets that are given for single polarisations are for linear ones, which needn't be these. Where the polarisations differ much, a real film or powder can be far from their mean, depending on its grains' size and orientation. Strong transitions at lower photon energies push at least one polarisation's ε₁ near or below zero there. Local fields and those transitions' lifetimes would move and weaken that resonance, so the values at this wavelength are only rough.", "Sunlight (AM1.5G) offers 22.8 mA/cm² above the band gap of 1.69 eV, of which a film 500 nm thick on a mirror, with no reflection at its front, absorbs 21.5. With only the radiative loss of a perfect absorber with that gap, a film's efficiency would be 27.4%.", "The remaining notes are on the crystal's structure and ground state.", "At its size, the gap in r²SCAN+rVV10 is typically 20 to 40% too narrow, by our tests, and can be under half the real one."]}, "run_times": {"this_property": ["HSE06 single point with band energies (8 atoms, 84 k-points, bands at 8 k-points): 20 s on 16 vCPUs (Intel Xeon).", "r²SCAN+rVV10 single point with independent-particle optics (8 atoms, 84 k-points, 77 bands, k·p interpolation between the k-points): 66 s on 4 vCPUs (Intel Xeon).", "r²SCAN+rVV10 single point with independent-particle optics (8 atoms, 84 k-points, 1 k-point for the optics, 18 empty bands): 40 s on 4 vCPUs (Intel Xeon).", "Together these used 12 vCPU-minutes."]}}